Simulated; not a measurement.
{"formula": "BaGeSb", "space_group": "P-6m2", "property": "electric field gradients and quadrupole couplings", "method": {"name": "r²SCAN+rVV10", "program": "dft", "known_error": "In our tests on 74 crystals, 83 quadrupole couplings of various elements lay typically 10% from the measured ones, and within 25% four times in five, though small ones can be far off."}, "notes": ["The gradients are for atoms at rest. Vzz is the tensor's principal value of largest size. A coupling is the size of eQVzz/h, for the isotope's tabulated quadrupole moment Q (Stone, IAEA, INDC(NDS)-0833, 2021).", "Spin–orbit coupling is left out, which can move the gradients at and beside Sb. In our tests it moved some heavy elements' by next to nothing, and Bi's in Bi₂Se₃ by over half."], "caution": "Some of these results are doubtful; see the notes after them.", "values": {"sites": {"Ba": {"Vzz_1e21_V_per_m2": 0.18, "asymmetry": 0.0, "isotope": "137Ba", "quadrupole_coupling_size_MHz": 1.04, "highest_NQR_line_MHz": 0.521}, "Ge": {"Vzz_1e21_V_per_m2": -12.3, "asymmetry": 0.0, "isotope": "73Ge", "quadrupole_coupling_size_MHz": 58.2, "highest_NQR_line_MHz": 9.7}, "Sb": {"Vzz_1e21_V_per_m2": -23.4, "asymmetry": 0.0, "Vzz_axis": "along c", "isotope": "121Sb", "quadrupole_coupling_size_MHz": 307, "highest_NQR_line_MHz": 92.1}}}, "structure": {"cell": {"a": 4.859, "c": 4.785}, "sites": [["Ba", "1a", 0, 0, 0], ["Ge", "1d", "1/3", "2/3", 0.5], ["Sb", "1f", "2/3", "1/3", 0.5]], "relaxed_in": "r²SCAN+rVV10", "starting_structure": "a calculated one from the Alexandria database"}, "ground_state": {"method": "r²SCAN+rVV10", "program": "dft", "energy_above_hull_meV_per_atom": 137, "magnetic_order": "none"}, "notes_on_the_results": {"notes": ["By Löwdin's projections, Sb's p orbital along the axis of Vzz holds 1.32 electrons, and the two across it 1.01 each on average. These counts move charge from anions to cations, so they compare only between sites with like neighbours, and to about 0.03 electron. In our tests such counts followed large changes of a gradient, but not always those of about 10%.", "At Ba and Ge, a coarser mesh of k-points may change the gradient by up to a quarter, or by 0.04 × 10²¹ V/m² where it is small."]}, "run_times": {"this_property": ["r²SCAN+rVV10 single point with electric field gradients (3 atoms, 23×23×23 k-mesh): 9 s on 16 vCPUs (AMD EPYC).", "r²SCAN+rVV10 single point with electric field gradients (3 atoms, 17×17×17 k-mesh): 24 s on 4 vCPUs (AMD EPYC).", "r²SCAN+rVV10 single point (3 atoms, 14×14×14 k-mesh): 24 s on 4 vCPUs (AMD EPYC).", "Together these used 5.6 vCPU-minutes."]}}